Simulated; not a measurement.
{"property": "migration barrier, by several methods", "host": "ZnTe", "host_structure": "zinc-blende", "defect": "interstitial Al", "charge": 1, "unpaired_electrons": 0, "definition": "The highest point of the lowest path that was found on which the guest can travel without end in at least one direction, counted from the defect's lowest form (a form is a relaxed local minimum), at a fixed charge and spin. As for diffusion in equilibrium, the path needn't pass through that form, though a guest that starts there has to get out of it first. The guest may take a host atom's site while that atom stays beside it (within 3.3 Å for the lowest form, unless the path has a lower one, and about 4.7 Å on the way, or 0.3 Å more in the larger cell). It leaves out the energy to form the defect, and any trapping at others. That path is r²SCAN's, for travel in all three dimensions. A rough first look in r²SCAN tried the charges +3 and +1. This one was taken as the lowest of those over part of the gap. It needn't be the stable one at a given Fermi level.", "in_every_method": "The structures are r²SCAN's, in fixed supercells on the host's r²SCAN lattice, and the other methods' values are at those. A method shares the doubts of those that it builds on. There is no zero-point, thermal or spin–orbit term, and the two functionals have no added dispersion term. The values are for supercells with no spin polarisation, and a state with opposite moments on two parts of the defect can be lower. A charged cell has a uniform background, and no correction, which would nearly cancel in a barrier.", "check_against_measurements": "Only the two functionals were set against measurements of anything like this defect. The search can miss a lower form or path, which no later method would mend, and a measured barrier can include trapping or be along a harder direction.", "methods": [{"method": "r²SCAN", "program": "dft", "how": "Plane-wave PAW DFT, on the host's r²SCAN lattice, with the supercell fixed and all atoms free. Forms were relaxed from many starts and joined by climbing-image elastic bands, in r²SCAN at 420 eV, in 64 sites with 2×2×2 k-points. The search then went on from its low forms and hops in 128 sites with one mean-value k-point. In all it took 102 relaxations and 76 bands in r²SCAN. r²SCAN's barrier is from single points on the deciding structures, at 520 eV with 2×2×2 k-points. Those runs were made earlier, and aren't among the times below.", "known_error": "It missed 10 loosely measured barriers of interstitials, most in nitrides, by 0.43 eV on average (at worst 1.15 too low).", "barrier_eV": 1.14}, {"method": "HSE06", "program": "dft", "how": "r²SCAN's value, plus the change from r²SCAN to HSE06 in self-consistent single points, in 64 sites at 520 eV with 2×2×2 k-points.", "known_error": "With its own structures it did about as well as r²SCAN on those.", "barrier_eV": 1.02}, {"method": "RPA+ on r²SCAN's orbitals", "program": "dft", "how": "r²SCAN's value, plus the change from r²SCAN to exact exchange with random-phase correlation and a local short-range correction, evaluated once on r²SCAN's orbitals. That is for the whole cell of 64 sites at 500 eV, without the cores' correlation, at the one k-point (½, ½, 0).", "known_error": "It wasn't checked on this sort of defect, and was no nearer than r²SCAN to other guests' measured barriers. Another k-point moved its change by up to 0.24 eV in a test with a small gap, and by 0.03 or less in four others.", "barrier_eV": 1.0, "each_run_with_its_scf": ["43.0 minutes on 32 vCPUs, with 30 GiB", "40.7 minutes on 32 vCPUs, with 30 GiB"]}, {"method": "RPA+ on HSE06's orbitals", "program": "dft", "how": "HSE06's value, plus the change from HSE06 to exact exchange with random-phase correlation and a local short-range correction, evaluated once on HSE06's orbitals. That is for the whole cell of 64 sites at 500 eV, without the cores' correlation, at the one k-point (½, ½, 0).", "known_error": "It wasn't checked on this sort of defect, and was no nearer than r²SCAN to other guests' measured barriers. Other k-points moved its change by up to 0.05 eV in five hops in Si and Ge.", "barrier_eV": 0.98, "each_run_with_its_scf": ["53.6 minutes on 32 vCPUs, with 38 GiB", "50.5 minutes on 32 vCPUs, with 38 GiB"]}, {"method": "CCSD(T) embedded in RPA+", "program": "dft", "how": "The value in RPA+ on HSE06's orbitals, plus the change when coupled cluster with singles, doubles and perturbative triples replaces it for a region around the defect, in the same cell and at the same k-point. It keeps about 8 to 11 virtual natural orbitals for each occupied one, with an MP2 correction for more. The rest of the crystal stays in RPA+.", "known_error": "It wasn't checked on this sort of defect, and was no nearer than r²SCAN to other guests' measured barriers. A larger region or more virtual orbitals moved it by up to 0.03 eV in five simple closed-shell hops.", "why_null": "It wasn't run, since a region of whole shells, with all the nearest neighbours of the atoms that change, would have over about 48 occupied orbitals, the limit that was set for these machines' memory.", "barrier_eV": null}], "structures": {"about": "r²SCAN's places in the smaller cell, in Å, of the atoms near the change, at the minimum and then at the saddle, where like atoms are paired by nearness. The saddle needn't lie beside the minimum, so the arrows needn't show a single hop, and an atom's periodic image may be nearer to the guest than the place that is shown.", "unit_cell_ang": [[6.114, 0.0, 0.0], [0.0, 6.114, 0.0], [0.0, 0.0, 6.114]], "supercell_ang": [[0.0, 0.0, 12.228], [12.228, 0.0, 0.0], [0.0, 12.228, 0.0]], "atoms": ["Al 0.00 0.00 0.00 → 0.53 1.84 -0.38", "Zn 1.42 1.42 1.43 → -0.55 -0.27 0.09", "Te 1.29 1.29 -1.98 → 1.95 1.83 -2.50", "Te 1.29 -1.99 1.29 → 1.21 -1.81 1.28", "Te -1.66 -1.66 -1.66 → -1.76 -1.71 -1.75", "Te -1.99 1.29 1.29 → -2.16 1.21 1.54", "Zn 2.81 -0.34 -3.43 → 2.93 -0.44 -3.49", "Zn -0.33 2.81 -3.43 → -0.28 2.93 -3.52", "Zn 2.83 2.83 -0.42 → 3.17 2.97 -0.34", "Zn 2.83 -0.42 2.83 → 2.74 -0.28 2.79", "Zn -0.42 2.83 2.83 → -0.43 2.70 2.88", "Te 1.23 4.32 1.24 → 1.18 4.14 1.18", "Te 1.23 1.23 4.33 → 1.22 1.24 4.32", "Te 4.32 1.23 1.24 → 4.31 1.24 1.25"]}, "run_times": ["r²SCAN single point, in the DFT code, 2 runs (65 atoms): 43 to 46 s each on 16 vCPUs (AMD EPYC).", "HSE06 single point, in the DFT code, 2 runs (65 atoms): 268 s each on 16 vCPUs (AMD EPYC).", "RPA+ single point on r²SCAN's orbitals, in the DFT code, 2 runs (65 atoms): 2,442 to 2,579 s each on 32 vCPUs (AMD EPYC).", "RPA+ single point on HSE06's orbitals, in the DFT code, 2 runs (65 atoms): 3,030 to 3,218 s each on 32 vCPUs (AMD EPYC)."]}